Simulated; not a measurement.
{"formula": "NbFeNi14", "space_group": "P4/mmm", "property": "relaxed structure and formation energy", "method": {"name": "r²SCAN", "program": "dft", "known_error": "On magnetic metals in our tests, it missed measured formation enthalpies by 0.08 eV per atom and volumes by 2% on average. Its competing phases and elements may have used any of our builds. Put on one zero, their energies agreed within 0.13 meV per atom in nine of ten, but about one magnetic run in fifty ended in another state."}, "notes": ["A learned potential took the relaxation's first steps, and DFT finished it. No distortion of lower symmetry was looked for, except any that an order of spins or orbitals brings, so the crystal may be unstable against one.", "The hull is built from a list of measured and predicted phases of these elements, in the same method. Most of those were relaxed by a learned potential and then loosely by DFT, which in a few left the potential's cell as it was.", "In our tests the cohesive energies of 22 transition metals missed by 0.4 eV per atom on average, and a compound carries its elements' errors in proportion.", "The states at the Fermi level are averaged over about 0.1 eV.", "A label such as Ni1 counts that element's sites, in the structure's order.", "The formation energy is relative to bcc Nb, ferromagnetic bcc Fe and ferromagnetic fcc Ni.", "Our list of phases has no other structure of this formula, so none was compared.", "r²SCAN puts the magnetic metals Cr, Fe and Co too low in energy beside many of their compounds, so one that has been made can seem unstable, most of all where that element is among its competing phases. In our tests, the formation energies of CoSb, Co₂P, Zr₂Co, HfCo₂, FeGe, FeSi and Cr₃Si lay about 0.1 to 0.2 eV per atom above measured ones, but those of Pt's alloys with Cr or Fe (CrPt₃, FePt, FePt₃ and Fe₃Pt) lay about as far below.", "r²SCAN can give a metal moments that are too large, or that the real one lacks, and can choose the wrong order."], "structure": {"cell": {"a": 5.008, "c": 7.028}, "sites": [["Nb", "1a", 0, 0, 0], ["Fe", "1c", 0.5, 0.5, 0], ["Ni", "1b", 0, 0, 0.5], ["Ni", "1d", 0.5, 0.5, 0.5], ["Ni", "2e", 0, 0.5, 0.5], ["Ni", "2f", 0, 0.5, 0], ["Ni", "8r", 0.2534, 0.2534, 0.2557]], "relaxed_in": "r²SCAN", "before_relaxation": {"source": "a calculated one from the Alexandria database", "space_group": "P4/mmm", "cell": {"a": 5.062, "c": 7.096}, "sites": [["Nb", "1a", 0, 0, 0], ["Fe", "1c", 0.5, 0.5, 0], ["Ni", "1b", 0, 0, 0.5], ["Ni", "1d", 0.5, 0.5, 0.5], ["Ni", "2e", 0, 0.5, 0.5], ["Ni", "2f", 0, 0.5, 0], ["Ni", "8r", 0.2536, 0.2536, 0.2547]]}}, "values": {"formation_energy_eV_per_atom": -0.054, "energy_above_hull_meV_per_atom": 50, "cohesive_energy_eV_per_atom": 4.82, "band_gap_eV": 0.0, "states_at_fermi_level_per_eV_per_atom": 1.16, "unenhanced_sommerfeld_coefficient_mJ_per_K2_per_mol_of_atoms": 2.72, "density_g_per_cm3": 9.14, "volume_Å3_per_atom": 11.02, "magnetic_order": "ferromagnetic", "kind_of_order_is_decided_in_this_method": true, "net_moment_μB_per_formula_unit": 10.74, "dimensions_of_bonding": 3, "is_polar": false, "nearest_neighbours_Å": {"Ni–Ni": 2.45, "Fe–Ni": 2.5, "Nb–Ni": 2.5}, "neighbours": {"Nb": "12 Ni (4 at 2.50 and 8 at 2.54 Å) [cuboctahedron]", "Fe": "12 Ni (4 at 2.50 and 8 at 2.51 Å) [cuboctahedron]", "Ni1, Ni2 and Ni3": "12 Ni at 2.45 to 2.50 Å [cuboctahedron]", "Ni4": "2 Nb at 2.50 Å, 2 Fe at 2.50 Å and 8 Ni at 2.52 Å [cuboctahedron]", "Ni5": "10 Ni at 2.45 to 2.54 Å, 1 Fe at 2.51 Å and 1 Nb at 2.54 Å [cuboctahedron]"}, "shortest_distances_of_other_pairs_Å": {"Nb–Fe": 3.54}, "lowest_mixture_of_other_formulas": [{"formula": "FeNi8", "space_group": "I4/mmm", "share_of_atoms": 0.562, "formation_energy_eV_per_atom": -0.06, "structure_is_from": "Alexandria"}, {"formula": "NbNi3", "space_group": "Pmmn", "share_of_atoms": 0.25, "formation_energy_eV_per_atom": -0.281, "structure_is_from": "the Materials Project"}, {"formula": "Ni", "share_of_atoms": 0.188}], "energy_above_that_mixture_meV_per_atom": 50}, "run_times": {"relaxation_and_ground_state": ["The learned potential PET-OMat, first guess at the structure, which DFT may not use (16 atoms): 6 s on 4 vCPUs (AMD EPYC).", "r²SCAN single point, 8 runs (16 atoms): from 9 s (245 k-points, light settings) to 49 s (250 k-points, spin-polarised, light settings) on 4 vCPUs, summing to 3.0 min.", "r²SCAN single point, 4 runs (spin-polarised): from 43 s (32 atoms, 100 k-points, light settings) to 2.0 min (32 atoms, 96 k-points, light settings) on 16 vCPUs (Intel Xeon), summing to 5.2 min.", "r²SCAN relaxation, 2 runs (spin-polarised, 5 steps): 12 s (16 atoms, 216 k-points) and 55 s (32 atoms, 128 k-points) on 16 vCPUs.", "r²SCAN single point, 4 runs (spin-polarised, light settings): from 32 s (32 atoms, 5×5×5 k-mesh) to 3.4 min (64 atoms, 50 k-points) on 16 vCPUs, summing to 5.6 min.", "r²SCAN single point with band energies (16 atoms, 1,210 k-points, bands at 144 k-points, spin-polarised): 58 s on 16 vCPUs (Intel Xeon).", "Together these used 3.7 vCPU-hours."]}}